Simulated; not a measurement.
{"formula": "Cs4PCl", "space_group": "R-3m", "property": "Bader charges", "method": {"name": "r²SCAN+rVV10, with Bader's analysis of the density", "program": "our DFT code", "known_error": "In our tests on over 100 crystals, our DFT code's and VASP's mean charges of an element differed by 0.01 e in the median, and by about 0.3 e at most, in perchlorates, where our DFT code's match a calculation with all the electrons."}, "notes": ["A Bader charge is not an oxidation state: in a salt it's usually smaller, and in an alloy it also counts how the atoms share the space.", "Our own script averages the atoms' charges, and gives any maximum of the density on a bond between two like atoms of a non-metal or metalloid to those atoms."], "caution": "The crystal's structure or ground state is in some doubt; see the notes after the results.", "values": {"mean_charges_e": {"Cs": 0.68, "P": -1.83, "Cl": -0.89}, "mean_basin_volumes_Å3": {"Cs": 44.0, "P": 52.3, "Cl": 40.9}}, "structure": {"cell": {"a": 6.038, "c": 26.945}, "sites": [["Cs", "6c", 0, 0, 0.1225], ["Cs", "6c", 0, 0, 0.3672], ["P", "3a", 0, 0, 0], ["Cl", "3b", 0, 0, 0.5]], "relaxed_in": "r²SCAN+rVV10", "starting_structure": "a calculated one from the Alexandria database"}, "ground_state": {"method": "r²SCAN+rVV10", "program": "our DFT code", "energy_above_hull_meV_per_atom": 58, "magnetic_order": "none"}, "notes_on_the_results": {"notes": ["The basins leave out 5% of the cell, where the density is under 0.001 electrons per bohr³.", "The remaining notes are on the crystal's structure and ground state.", "The crystal's relaxation began in space group C2/m with 6 atoms in the primitive cell, and ended within 0.03 Å of the higher symmetry of space group R-3m.", "In r²SCAN+rVV10, a gap as narrow as this crystal's is often half the real one, or less."]}, "run_times": {"this_property": ["Our DFT code, r²SCAN+rVV10 single point with Bader charges (6 atoms, 144 k-points): 32 s on 4 vCPUs (Intel Xeon)."]}}